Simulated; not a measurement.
{"formula": "Hf4ZrZn", "space_group": "P4/mmm", "property": "optical response and colour of a metal", "method": {"name": "r²SCAN", "program": "dft", "known_error": "In our tests on 21 metals, its reflectance near 633 nm missed the measured one by 4 percentage points in the median, but by 19 to 28 in copper, TiN and AuAl₂, and in an earlier test by 38 in VN."}, "notes": ["The spectrum is that of independent particles, without local fields or spin–orbit coupling. The free electrons' damping isn't calculated, but taken as 0.1 eV. The transitions between bands are smeared by 0.1 eV, and their lifetimes, which would smooth peaks and dips, are left out.", "A reflectance is a flat surface's at normal incidence, and the colour is that of its mirror reflection in daylight. They and ε are means over polarisations. The film is free-standing and has that mean ε, and the sunlight is AM1.5G. The sphere is far smaller than the wavelength, and a value for a range is a mean over photon energy.", "The lowest plasmon is taken as the first energy at which ε₁ rises through zero with an ε₂ under 2, or under 5 if that zero is sharp. The strongest peak of energy loss can lie far higher. Over 8 eV ε₁ often grazes zero, so the plasmon can be many eV wide, and another zero could have counted. Its energy hasn't been tested against measurement."], "values": {"unscreened_plasma_energy_of_free_electrons_eV": 4.06, "least_unscreened_plasma_energy_over_polarisations_eV": 2.93, "polarisation_of_plasmon_and_onset": "across c", "lowest_plasmon_eV": 16.39, "interband_onset_eV": null, "reflectance_percent": {"450 nm": 50, "550 nm": 52, "633 nm": 53, "650 nm": 54}, "permittivity_at_633_nm": {"ε1": -0.51, "ε2": 18}, "interband_ε2": {"0.5 eV": 60, "0.75 eV": 47, "1 eV": 34, "1.25 eV": 28, "1.5 eV": 24, "2 eV": 18, "3 eV": 13, "5 eV": 7.9}, "plasmonic_quality_−ε1/ε2_at_633_nm": 0.03, "colour_CIELAB": {"L*": 77, "a*": 0, "b*": 3, "C*": 3}, "sunlight_absorbed_by_an_opaque_piece_percent": 41, "daylight_through_a_10_nm_film_percent": 25, "width_of_hyperbolic_range_eV": 0.0, "absorption_of_a_small_sphere_in_water_um2_per_um3": {"400 to 700 nm": 16, "700 to 1350 nm": 5.7}, "mean_interband_ε2_from_800_to_2500_nm": 38}, "structure": {"cell": {"a": 3.192, "c": 12.46}, "sites": [["Hf", "2g", 0, 0, 0.3559], ["Hf", "2h", 0.5, 0.5, 0.1857], ["Zr", "1a", 0, 0, 0], ["Zn", "1d", 0.5, 0.5, 0.5]], "relaxed_in": "r²SCAN", "starting_structure": "a calculated one from the Alexandria database"}, "ground_state": {"method": "r²SCAN", "program": "dft", "energy_above_hull_meV_per_atom": 49, "magnetic_order": "none"}, "notes_on_the_results": {"notes": ["The free electrons' plasma energy is 4.06 eV (4.5 across c and 2.9 along c). The plasmon is given for light polarised across c, where the crystal conducts best. That polarisation's ε₁ first rises through zero at 1.82 eV, but with an ε₂ of 18 that is too damped to count as a plasmon. The lowest zero that is sharp, or has little loss, is the plasmon at 16.39 eV.", "For light polarised across c, the ε₂ of the transitions between bands is already over 1 at 0.3 eV, the lowest energy that is looked at, so no onset is given. A clear window, in which it stays under 1 just above the plasmon, is looked for only where the plasmon lies under 5 eV.", "At 633 nm, by axis, ε is 1.3 + 18i across c and −4.1 + 19i along c. Depending on the polarisation, it reflects 51% across c and 57% along c, a contrast of 6 points.", "The absorption of a small sphere of it in water has no strong, clear peak between 0.5 and 5 eV, but rises to 65 μm² per μm³ by 5 eV. The sphere's plasmon needs ε₁ near −3.5 and a small ε₂.", "From 1.82 eV to 2.54 eV, ε₁ is negative for one polarisation and positive for another, and that is the widest of several such stretches. But to count as hyperbolic it has to be larger in size than ε₂ in both, and no such range is 0.05 eV wide. Within that stretch it comes nearest at 2.00 eV, where ε is 1.5 + 18i across c and −3.6 + 18i along c."]}, "run_times": {"this_property": ["r²SCAN single point with independent-particle optics (6 atoms, 484 k-points, 242-point k-mesh for the optics, 129 bands, k·p interpolation between the k-points): 74 s on 4 vCPUs (AMD EPYC)."]}}